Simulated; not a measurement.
{"material": "amorphous SiO₂/largely crystalline HfO₂ with an oxide layer of 75% Ta and 25% Pm", "family": "dipole layers between amorphous silica and largely crystalline hafnia", "design": {"dopant": "Pm", "codopant": "Ta", "share": 75}, "added_cations_1e14_per_cm2": {"Pm": 1.81, "Ta": 5.44}, "method": "Learned potentials made this structure. NEP89 quenched the two films, and PET-MAD relaxed them, and then, with every mass set to 25 u, melted the middle of the stack at 5000 K, held it at 3200 K for 4.5 ps, cooled it to 1400 K in 9 ps and then to 100 K, and relaxed it. r²SCAN in our DFT code at 500 eV (PAW, Γ point, dipole correction) then relaxed it for up to 12 steps, towards 0.12 eV/Å. Atoms tagged 0 stayed where the potentials put them, and those tagged 2 moved as one body. The undoped stacks' and crystalline oxides' values were calculated beforehand in our DFT code, with the same PAW files. A threshold shift is the vacuum step of a blank, which is the same stack with a layer of HfO₂, less this stack's. The learned potential is poor for open 4f shells, so it melted La in place of Pm, and only the DFT relaxation tells the two apart. There Pm is trivalent, with its 4f electrons held in the core, so their levels are left out of the gap.", "check_against_measurements": "This method missed its check: for six elements, differences between mean shifts were 0.32 V off, where 0.25 was allowed and predicting no change gives 0.44. That supports a large change's direction, and not its size. The other quantities are unchecked. No measured shift was compared for Pm.", "limits": "There is no silicon channel, gate metal or fixed charge, and the layer was put at the interface by hand. The potentials have no explicit long-range electrostatics. PET-MAD's energies favour large dipoles more than r²SCAN's do, so it probably exaggerates differences between layers. The slab's free faces can set its gap. The melt's height is fixed by an assumed volume for each oxide, which the added thickness mostly repeats.", "note": "This is one small glass. Its step scatters from glass to glass by 0.6 to 1.2 V, depending on the layer, so only the mean of many is a prediction. A state's shares are as our DFT code divides it among the atoms, and another division would give other shares.", "caution": "Some of these results are doubtful; see the notes after them.", "zero_of_the_shifts": "The blank only adds HfO₂ to HfO₂, which should shift nothing, yet its vacuum step lies 0.26 ± 0.05 V from that of the stack with no layer, for an unknown cause. So the zero of these shifts is unsure by about that much, and those from the blank were mostly more negative than the measured ones. This layer's mean shift is negative from the blank and positive from the stack with no layer, so the calculation doesn't show which way it moves a threshold.", "threshold_shift_of_all_cells_V": {"mean": -0.23, "standard_error": 0.068, "cells": 128, "mean_from_the_stack_with_no_layer": 0.035}, "r2SCAN": {"vacuum_step_hafnia_less_silica_eV": -2.305, "slab_gap_eV": 3.846, "highest_filled_state_shares": {"O": 0.95, "Si": 0.03, "Hf": 0.0, "Ta": 0.01, "Pm": 0.01}, "lowest_empty_state_shares": {"O": 0.4, "Si": 0.0, "Hf": 0.6, "Ta": 0.0, "Pm": 0.0}, "threshold_shift_V": 1.279, "largest_force_left_eV_per_angstrom": 0.096, "dopants": {"Pm": {"effective_coordination_number": 5.34, "oxygen_bond_angstrom": 2.373, "share_of_its_oxygens_on_Si": 0.08, "share_of_its_oxygens_on_Hf": 0.54}, "Ta": {"effective_coordination_number": 4.63, "oxygen_bond_angstrom": 1.911, "share_of_its_oxygens_on_Si": 0.13, "share_of_its_oxygens_on_Hf": 0.52}}, "Si_O_Si_bridges": 46, "oxygens_on_one_Si": 4, "O_O_bonds": 0}, "structure_from_the_learned_potentials": {"cell_angstrom": [10.5, 10.5, 30.0], "elements": "O Si O Si O O O O O O Si O Si O O O O Si O Si O O O Si O O Si O O O O Si Si Si O O Si O Si O O O O O O O Si Si Si O Si O Si Si O Si O O O O Si O Si Si O O O O O O Si O O Hf O O O O O O O Hf O O Hf O O Hf Hf Hf Hf O O O O O Hf O O O O O Hf O Hf Hf Hf O Hf O Hf Hf O O O Hf O Hf Hf O O O O Hf O O O O O O Hf O O Hf O O Hf O O Hf Hf O O O O O Ta O Pm Ta O Ta O Ta O O O Ta Pm O Ta O O O O O O O O O", "tags": "10001100010110110101101110011001111100011100111000100111100001000000010011211212221112221112221121211221212112211211211221221222211222112112221111111111111111111111111111", "positions_angstrom": [[1.081, 3.166, 10.385], [8.499, 0.38, 6.581], [6.005, 5.307, 8.173], [9.253, 5.872, 7.116], [8.886, 2.735, 10.942], [6.996, 3.964, 10.009], [2.183, 1.842, 8.362], [8.112, 10.235, 8.024], [0.698, 2.908, 6.442], [6.139, 9.135, 9.62], [9.8, 2.844, 7.289], [9.263, 5.375, 10.435], [0.974, 1.857, 9.448], [5.594, 0.103, 7.555], [2.822, 3.245, 12.185], [8.935, 0.357, 11.566], [1.512, 9.627, 8.03], [6.364, 8.39, 11.063], [10.091, 1.973, 8.625], [9.097, 6.942, 10.046], [4.426, 3.798, 9.982], [7.318, 10.379, 5.569], [6.925, 1.055, 9.894], [3.911, 4.21, 11.469], [6.464, 9.307, 12.37], [7.854, 5.862, 6.284], [1.434, 7.113, 6.267], [0.474, 9.584, 12.527], [2.905, 8.156, 9.933], [1.994, 0.681, 6.001], [9.397, 4.352, 7.655], [0.658, 8.022, 12.168], [0.048, 0.45, 11.805], [1.202, 3.165, 12.006], [0.023, 7.08, 13.332], [5.001, 7.492, 11.332], [5.011, 2.874, 6.366], [5.503, 6.865, 6.066], [4.252, 7.87, 6.074], [7.713, 7.485, 10.715], [2.276, 7.744, 12.275], [0.858, 0.546, 10.385], [9.069, 6.907, 8.38], [4.816, 9.271, 5.358], [10.393, 7.695, 10.734], [3.232, 5.66, 11.226], [6.574, 3.566, 12.985], [2.5, 8.381, 8.422], [2.096, 2.129, 6.757], [8.59, 2.023, 6.559], [3.406, 7.269, 11.197], [5.71, 4.23, 5.785], [5.738, 3.947, 9.05], [8.287, 4.232, 10.935], [8.115, 9.344, 16.849], [7.839, 1.485, 11.174], [7.81, 3.764, 17.43], [1.685, 7.072, 7.886], [0.053, 6.23, 6.148], [9.991, 10.393, 6.275], [1.025, 9.971, 6.5], [5.158, 4.155, 12.496], [6.66, 10.376, 8.737], [6.28, 5.552, 6.572], [3.852, 8.416, 7.541], [5.303, 1.534, 5.484], [3.381, 3.003, 6.332], [5.571, 2.79, 7.911], [1.128, 8.597, 5.672], [0.576, 1.774, 12.628], [5.718, 0.02, 5.932], [2.946, 6.941, 5.581], [3.25, 3.17, 20.02], [8.119, 9.111, 18.819], [6.41, 9.217, 22.822], [9.374, 4.813, 15.086], [3.203, 8.084, 18.725], [6.408, 3.97, 22.823], [10.194, 1.769, 15.862], [8.161, 3.644, 24.634], [8.16, 8.896, 24.635], [4.658, 5.085, 23.117], [3.129, 0.441, 18.737], [9.838, 10.176, 18.862], [9.97, 0.868, 20.463], [9.909, 9.218, 22.819], [1.167, 1.202, 24.582], [8.159, 10.333, 23.109], [1.412, 4.04, 19.195], [2.738, 1.326, 20.497], [7.87, 4.029, 19.467], [9.912, 1.244, 22.628], [4.661, 1.202, 24.581], [2.906, 3.972, 22.824], [4.955, 5.188, 17.015], [8.082, 5.304, 21.043], [4.661, 10.332, 23.11], [4.651, 0.344, 20.842], [1.157, 3.642, 24.642], [0.356, 9.563, 16.002], [7.75, 6.342, 16.568], [6.41, 6.495, 22.632], [2.909, 7.748, 24.214], [0.466, 4.441, 12.662], [2.909, 2.495, 24.209], [4.636, 4.302, 18.945], [9.91, 2.498, 24.21], [0.423, 3.964, 17.357], [9.546, 5.591, 17.065], [1.155, 8.895, 24.636], [1.159, 5.083, 23.116], [9.888, 6.598, 20.424], [2.872, 5.466, 18.896], [2.912, 1.248, 22.622], [8.171, 10.438, 21.02], [2.923, 6.844, 20.42], [4.655, 3.642, 24.638], [6.302, 6.812, 20.567], [4.628, 9.456, 19.054], [9.912, 3.967, 22.823], [8.152, 1.205, 24.579], [1.058, 7.687, 20.244], [1.166, 6.455, 24.586], [1.158, 10.334, 23.109], [4.649, 10.056, 17.018], [2.914, 6.498, 22.63], [2.908, 9.223, 22.827], [9.909, 6.494, 22.632], [8.161, 6.454, 24.587], [0.854, 2.263, 19.938], [6.597, 1.254, 20.538], [6.408, 1.245, 22.623], [4.661, 8.892, 24.635], [6.41, 7.746, 24.214], [9.777, 4.952, 19.156], [6.084, 3.125, 20.04], [9.91, 7.75, 24.211], [4.636, 5.448, 20.874], [4.705, 8.059, 20.717], [6.407, 2.497, 24.207], [8.161, 5.084, 23.114], [4.66, 6.452, 24.591], [1.235, 0.003, 21.032], [1.162, 5.221, 20.932], [6.663, 3.647, 14.601], [6.421, 5.494, 19.02], [3.885, 1.275, 16.879], [7.734, 4.552, 12.424], [1.096, 8.515, 17.813], [6.584, 2.778, 16.267], [8.561, 10.117, 14.248], [1.274, 2.742, 16.089], [6.154, 7.968, 18.518], [0.352, 5.477, 14.312], [2.602, 2.86, 17.55], [5.207, 2.589, 17.724], [7.569, 1.28, 16.142], [9.289, 0.008, 15.838], [6.27, 9.856, 14.562], [8.476, 2.248, 20.09], [6.019, 6.74, 16.955], [5.575, 7.805, 15.555], [8.123, 7.792, 20.443], [1.668, 4.092, 14.881], [6.86, 2.029, 12.417], [2.395, 1.175, 15.73], [5.068, 1.651, 15.418], [9.586, 7.346, 18.377], [0.572, 6.461, 16.086], [6.542, 10.462, 19.024]]}, "structure_after_r2SCAN": {"cell_angstrom": [10.5, 10.5, 30.0], "elements": "O Si O Si O O O O O O Si O Si O O O O Si O Si O O O Si O O Si O O O O Si Si Si O O Si O Si O O O O O O O Si Si Si O Si O Si Si O Si O O O O Si O Si Si O O O O O O Si O O Hf O O O O O O O Hf O O Hf O O Hf Hf Hf Hf O O O O O Hf O O O O O Hf O Hf Hf Hf O Hf O Hf Hf O O O Hf O Hf Hf O O O O Hf O O O O O O Hf O O Hf O O Hf O O Hf Hf O O O O O Ta O Pm Ta O Ta O Ta O O O Ta Pm O Ta O O O O O O O O O", "tags": "10001100010110110101101110011001111100011100111000100111100001000000010011211212221112221112221121211221212112211211211221221222211222112112221111111111111111111111111111", "positions_angstrom": [[1.124, 3.134, 10.35], [8.499, 0.38, 6.581], [6.005, 5.307, 8.173], [9.253, 5.872, 7.116], [8.922, 2.725, 10.903], [7.003, 3.967, 10.006], [2.183, 1.842, 8.362], [8.112, 10.235, 8.024], [0.698, 2.908, 6.442], [6.159, 9.149, 9.652], [9.8, 2.844, 7.289], [9.284, 5.357, 10.425], [0.976, 1.827, 9.426], [5.594, 0.103, 7.555], [2.88, 3.178, 12.162], [8.967, 0.346, 11.564], [1.512, 9.627, 8.03], [6.372, 8.346, 11.064], [10.091, 1.973, 8.625], [9.108, 6.924, 10.043], [4.437, 3.786, 9.984], [7.318, 10.379, 5.569], [6.951, 1.062, 9.867], [3.942, 4.19, 11.472], [6.466, 9.188, 12.419], [7.854, 5.862, 6.284], [1.434, 7.113, 6.267], [0.517, 9.55, 12.515], [2.896, 8.134, 9.934], [1.994, 0.681, 6.001], [9.397, 4.352, 7.655], [0.678, 7.977, 12.181], [0.083, 0.411, 11.786], [1.269, 3.109, 11.951], [0.079, 7.013, 13.358], [5.008, 7.441, 11.283], [5.011, 2.874, 6.366], [5.503, 6.865, 6.066], [4.252, 7.87, 6.074], [7.719, 7.448, 10.709], [2.297, 7.71, 12.279], [0.869, 0.514, 10.362], [9.069, 6.907, 8.38], [4.816, 9.271, 5.358], [10.4, 7.665, 10.755], [3.236, 5.627, 11.251], [6.599, 3.509, 12.93], [2.5, 8.381, 8.422], [2.096, 2.129, 6.757], [8.59, 2.023, 6.559], [3.413, 7.236, 11.183], [5.71, 4.23, 5.785], [5.738, 3.947, 9.05], [8.307, 4.214, 10.915], [8.114, 8.955, 16.623], [7.883, 1.472, 11.13], [7.859, 3.36, 17.249], [1.685, 7.072, 7.886], [0.053, 6.23, 6.148], [9.991, 10.393, 6.275], [1.025, 9.971, 6.5], [5.189, 4.154, 12.5], [6.66, 10.376, 8.737], [6.28, 5.552, 6.572], [3.852, 8.416, 7.541], [5.303, 1.534, 5.484], [3.381, 3.003, 6.332], [5.571, 2.79, 7.911], [1.128, 8.597, 5.672], [0.63, 1.739, 12.607], [5.718, 0.02, 5.932], [2.946, 6.941, 5.581], [3.191, 2.71, 19.822], [8.084, 8.628, 18.588], [6.367, 8.739, 22.598], [9.434, 4.547, 14.892], [3.09, 7.684, 18.512], [6.365, 3.492, 22.599], [10.312, 1.419, 15.622], [8.118, 3.166, 24.41], [8.117, 8.418, 24.411], [4.615, 4.606, 22.893], [3.179, 0.072, 18.468], [9.82, 9.663, 18.655], [9.939, 0.386, 20.229], [9.866, 8.74, 22.595], [1.124, 0.724, 24.358], [8.116, 9.855, 22.885], [1.364, 3.58, 19.0], [2.704, 0.857, 20.261], [7.82, 3.544, 19.278], [9.869, 0.766, 22.404], [4.618, 0.724, 24.357], [2.863, 3.493, 22.6], [4.866, 4.756, 16.823], [8.037, 4.823, 20.833], [4.618, 9.854, 22.886], [4.601, -0.152, 20.62], [1.114, 3.164, 24.418], [0.48, 9.237, 15.949], [7.709, 5.902, 16.372], [6.366, 6.016, 22.408], [2.866, 7.27, 23.989], [0.537, 4.416, 12.544], [2.866, 2.017, 23.985], [4.576, 3.836, 18.727], [9.867, 2.02, 23.986], [0.445, 3.563, 17.151], [9.477, 5.128, 16.902], [1.112, 8.417, 24.412], [1.116, 4.605, 22.892], [9.814, 6.123, 20.227], [2.819, 5.021, 18.695], [2.869, 0.77, 22.398], [8.135, 9.96, 20.798], [2.871, 6.396, 20.198], [4.612, 3.164, 24.413], [6.248, 6.341, 20.345], [4.573, 8.999, 18.785], [9.869, 3.489, 22.599], [8.109, 0.727, 24.355], [0.988, 7.197, 20.036], [1.122, 5.977, 24.362], [1.115, 9.856, 22.884], [4.634, 9.599, 16.757], [2.871, 6.02, 22.405], [2.865, 8.744, 22.603], [9.866, 6.016, 22.408], [8.118, 5.976, 24.363], [0.816, 1.77, 19.676], [6.554, 0.763, 20.31], [6.364, 0.767, 22.399], [4.618, 8.414, 24.411], [6.367, 7.268, 23.99], [9.729, 4.476, 18.971], [6.031, 2.63, 19.811], [9.867, 7.272, 23.987], [4.589, 4.971, 20.661], [4.654, 7.583, 20.465], [6.364, 2.019, 23.983], [8.118, 4.606, 22.89], [4.616, 5.973, 24.367], [1.205, -0.465, 20.809], [1.101, 4.737, 20.73], [6.659, 3.438, 14.553], [6.373, 5.016, 18.805], [3.913, 0.856, 16.621], [7.768, 4.511, 12.421], [0.986, 7.928, 17.619], [6.637, 2.358, 16.076], [8.709, 9.706, 14.124], [1.357, 2.447, 15.819], [6.107, 7.499, 18.275], [0.411, 5.335, 14.224], [2.646, 2.451, 17.316], [5.227, 2.156, 17.477], [7.721, 0.92, 15.98], [9.402, -0.352, 15.697], [6.414, 9.438, 14.622], [8.428, 1.756, 19.863], [5.968, 6.278, 16.721], [5.57, 7.37, 15.334], [8.049, 7.328, 20.253], [1.731, 3.93, 14.758], [6.881, 2.005, 12.336], [2.535, 0.935, 15.358], [5.246, 1.136, 15.226], [9.475, 6.878, 18.209], [0.562, 6.141, 16.09], [6.5, 9.986, 18.796]]}, "notes_on_the_results": {"known_limit": "Where our DFT code holds a lanthanide's 4f shell in the core, it uses pslibrary's PAW files with an added f projector. That projector was set by agreement with VASP, so a repeat in VASP isn't wholly independent. "}, "run_times": ["melt and quench of 2 cells with the learned potential PET-MAD, 64 runs (170 atoms): 2,063 to 6,745 s each on 4 vCPUs (AMD EPYC, Intel Xeon).", "r²SCAN relaxation in our DFT code, 128 runs (170 atoms): 132 to 729 s each on 16 vCPUs (AMD EPYC, Intel Xeon).", "HSE06 single point in our DFT code, 4 runs (170 atoms): 686 to 1,830 s each on 16 vCPUs (AMD EPYC, Intel Xeon)."]}